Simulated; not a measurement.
{"formula": "Tb2Fe12P7", "space_group": "Pm", "property": "relaxed structure and formation energy", "method": {"name": "r²SCAN", "program": "our DFT code", "known_error": "On magnetic metals in our tests, it missed measured formation enthalpies by 0.08 eV per atom and volumes by 2% on average. Its competing phases and elements may have used any of our builds. Put on one zero, their energies agreed within 0.13 meV per atom in nine of ten, but about one magnetic run in fifty ended in another state."}, "notes": ["A learned potential took the relaxation's first steps, and DFT finished it. No distortion of lower symmetry was looked for, except any that an order of spins or orbitals brings, so the crystal may be unstable against one.", "The hull is built from a list of measured and predicted phases of these elements, in the same method. Most of those were relaxed by a learned potential and then loosely by DFT, which in a few left the potential's cell as it was.", "The states at the Fermi level are averaged over about 0.1 eV.", "A label such as Tb1 counts that element's sites, in the structure's order.", "Tb is calculated as trivalent, with its 4f electrons held in the core, so their moment and levels are left out. Its PAW file is pslibrary's, regenerated with an added f projector that was set by agreement with VASP.", "Holding 4f in the core leaves false steps in formation energy from one lanthanide to the next. The energy above the hull mostly cancels these steps. r²SCAN puts the magnetic metals Cr, Fe and Co too low in energy beside many of their compounds, so one that has been made can seem unstable, most of all where that element is among its competing phases. In our tests, the formation energies of CoSb, Co₂P, Zr₂Co, HfCo₂, FeGe, FeSi and Cr₃Si lay about 0.1 to 0.2 eV per atom above measured ones, but those of Pt's alloys with Cr or Fe (CrPt₃, FePt, FePt₃ and Fe₃Pt) lay about as far below. A frozen 4f shell overstates the lanthanides' contraction.", "r²SCAN can give a metal moments that are too large, or that the real one lacks, and can choose the wrong order."], "caution": "Some of these results are doubtful; see the notes after them.", "values": {"formation_energy_eV_per_atom": -0.562, "energy_above_hull_meV_per_atom": 35, "band_gap_eV": 0.0, "states_at_fermi_level_per_eV_per_atom": 0.47, "unenhanced_sommerfeld_coefficient_mJ_per_K2_per_mol_of_atoms": 1.1, "density_g_per_cm3": 7.41, "volume_Å3_per_atom": 12.86, "magnetic_order_without_4f_moments": "ferrimagnetic", "kind_of_order_is_decided_in_this_method": false, "net_moment_without_4f_moments_μB_per_formula_unit": 4.16, "dimensions_of_bonding": 3, "is_polar": true, "nearest_neighbours_Å": {"Fe–P": 2.19, "Tb–P": 2.82}, "neighbours": {"Tb1": "6 P (2 at 2.82, 2 at 2.84 and 2 at 2.85 Å), 12 Fe at 3.02 to 3.25 Å and 2 Tb at 3.60 Å [TbP₆ trigonal prism; 2 more P at 3.81 to 3.92 Å]", "Tb2": "6 P (2 at 2.82, 2 at 2.85 and 2 at 2.87 Å), 11 Fe at 3.00 to 3.58 Å and 2 Tb at 3.60 Å [TbP₆ trigonal prism; 1 more P at 3.78 Å]", "Fe1, Fe4 and Fe8": "4 P at 2.33 to 2.45 Å, 5 Fe at 2.48 to 2.79 Å and 3 Tb at 3.05 to 3.25 Å [FeP₄ tetrahedron, angles 98 to 115°]", "Fe2 and Fe7": "4 P at 2.24 to 2.33 Å, 5 Fe at 2.52 to 2.90 Å and 3 Tb at 3.00 to 3.21 Å [FeP₄ tetrahedron, angles 105 to 112°]", "Fe3": "4 P (1 at 2.27, 1 at 2.32 and 2 at 2.36 Å), 7 Fe at 2.52 to 2.80 Å and 1 Tb at 3.14 Å [FeP₄ tetrahedron, angles 96 to 116°]", "Fe5": "4 P (1 at 2.19, 1 at 2.25 and 2 at 2.28 Å), 7 Fe (1 at 2.54, 4 at 2.64 and 2 at 2.75 Å) and 1 Tb at 3.19 Å [FeP₄ tetrahedron, angles 99 to 116°]", "Fe6": "4 P (1 at 2.20, 2 at 2.31 and 1 at 2.32 Å), 7 Fe at 2.48 to 2.75 Å and 1 Tb at 3.16 Å [FeP₄ tetrahedron, angles 100 to 117°]", "Fe9": "5 P (1 at 2.45, 2 at 2.46 and 2 at 2.59 Å) and 9 Fe at 2.64 to 3.05 Å", "Fe10 and Fe12": "5 P at 2.37 to 2.58 Å and 8 Fe at 2.68 to 3.05 Å", "Fe11": "4 P (3 at 2.30 and 1 at 2.32 Å), 5 Fe (2 at 2.61, 2 at 2.64 and 1 at 2.76 Å) and 3 Tb (2 at 3.08 and 1 at 3.13 Å) [FeP₄ tetrahedron, angles 103 to 115°]", "P1, P2 and P3": "7 Fe at 2.24 to 2.59 Å and 2 Tb at 2.82 to 2.87 Å", "P4": "9 Fe at 2.19 to 2.58 Å", "P5, P6 and P7": "7 Fe at 2.27 to 2.45 Å and 2 Tb at 2.82 to 2.85 Å"}, "lowest_mixture_of_other_formulas": [{"formula": "Fe3P", "space_group": "I-4", "share_of_atoms": 0.667, "formation_energy_eV_per_atom": -0.264, "structure_is_from": "the Materials Project"}, {"formula": "TbP", "space_group": "Fm-3m", "share_of_atoms": 0.191, "formation_energy_eV_per_atom": -1.874, "structure_is_from": "the Materials Project"}, {"formula": "FeP", "space_group": "Pnma", "share_of_atoms": 0.143, "formation_energy_eV_per_atom": -0.45, "structure_is_from": "the Materials Project"}], "energy_above_that_mixture_meV_per_atom": 35}, "structure": {"cell": {"a": 9.248, "b": 3.603, "c": 9.291, "beta": 119.26}, "sites": [["Tb", "1a", 0, 0, 0], ["Tb", "1b", 0.3326, 0.5, 0.6724], ["Fe", "1a", 0.0874, 0, 0.3835], ["Fe", "1a", 0.2942, 0, 0.91], ["Fe", "1a", 0.3883, 0, 0.2149], ["Fe", "1a", 0.6184, 0, 0.7126], ["Fe", "1a", 0.7792, 0, 0.1772], ["Fe", "1a", 0.8207, 0, 0.61], ["Fe", "1b", 0.049, 0.5, 0.7662], ["Fe", "1b", 0.2308, 0.5, 0.2863], ["Fe", "1b", 0.5521, 0.5, 0.1333], ["Fe", "1b", 0.5766, 0.5, 0.4693], ["Fe", "1b", 0.7071, 0.5, 0.9438], ["Fe", "1b", 0.8978, 0.5, 0.4339], ["P", "1a", 0.0829, 0, 0.6362], ["P", "1a", 0.3742, 0, 0.4575], ["P", "1a", 0.5459, 0, 0.9306], ["P", "1a", 0.6691, 0, 0.3394], ["P", "1b", 0.2534, 0.5, 0.0346], ["P", "1b", 0.7939, 0.5, 0.7505], ["P", "1b", 0.9409, 0.5, 0.2023]], "relaxed_in": "r²SCAN", "before_relaxation": {"source": "a calculated one from the Materials Project", "space_group": "P-6", "cell": {"a": 8.971, "c": 3.637}, "sites": [["Tb", "1a", 0, 0, 0], ["Tb", "1d", "1/3", "2/3", 0.5], ["Fe", "3j", 0.0945, 0.3884, 0], ["Fe", "3j", 0.3924, 0.214, 0], ["Fe", "3k", 0.0498, 0.7647, 0.5], ["Fe", "3k", 0.5463, 0.116, 0.5], ["P", "1e", "2/3", "1/3", 0], ["P", "3j", 0.0756, 0.6291, 0], ["P", "3k", 0.2659, 0.0435, 0.5]]}}, "measured": ["The measured magnetic order of its Tb atoms is antiferromagnetic, in a triangular pattern, k = (1/3, 1/3, 0), by neutron diffraction, on a powder, at low temperature, for the crystal whose published structure has space group P-6 (Reehuis et al., Journal of Magnetism and Magnetic Materials, 1998). The calculation holds the 4f electrons of Tb in the core, and so leaves out their moments.", "The measured Néel temperature of its Tb atoms is 4.5 ± 0.5 K, by magnetometry and neutron diffraction, on a powder, for the crystal whose published structure has space group P-6 (Reehuis et al., Journal of Magnetism and Magnetic Materials, 1998). The calculation holds the 4f electrons of Tb in the core, and so leaves out their moments.", "A real order can be non-collinear, or repeat over a longer distance than any of the few arrangements that are calculated."], "notes_on_the_results": {"notes": ["The crystal's relaxation began in space group P-6 with 21 atoms in the primitive cell, and didn't keep that symmetry.", "Through its 6 P, each Tb shares faces with 2 Tb, edges with 12 Fe, and corners with 18 Fe. Through its 4 to 5 P, each Fe shares edges with 1 to 3 Tb and 5 to 11 Fe, and corners with 2 to 4 Tb and 12 to 14 Fe (Fe–P–Fe 98 to 144°).", "The formation energy is relative to hcp Tb (taken without spin, though weak 5d moments would lower that metal by about 20 meV per atom in r²SCAN with 4f frozen), ferromagnetic bcc Fe and black P (measured enthalpies usually start from red P or else from white P, which lies higher).", "Another structure of this formula, one from the Materials Project in space group P-6, lies 3 meV per atom above the crystal, which counts as a tie, and has nearly the same volume.", "The magnetic order is undecided, since the lowest states are too close to rank with confidence.", "A non-collinear magnetic order, of which none was calculated, is likely to be lower."]}, "run_times": {"relaxation_and_ground_state": ["The learned potential PET-OMat, first guess at the structure, which DFT may not use (21 atoms): 7 s on 4 vCPUs (Intel Xeon).", "Our DFT code, r²SCAN single point (21 atoms, 63 k-points, spin-polarised): 60 s on 4 vCPUs (AMD EPYC).", "Our DFT code, r²SCAN relaxation, 11 runs: from 19 s (21 atoms, 176 k-points, 7 steps) to 5.5 min (42 atoms, 84 k-points, spin-polarised, 13 steps) on 16 vCPUs (AMD EPYC), summing to 24 min.", "Our DFT code, r²SCAN single point, 52 runs: from 10 s (21 atoms, 275 k-points, light settings) to 5.1 min (42 atoms, 252 k-points, spin-polarised) on 16 vCPUs (AMD EPYC), summing to 55 min.", "Our DFT code, r²SCAN single point, 2 runs (21 atoms, 275 k-points, spin-polarised, light settings): 89 s to 5.0 min each on 16 vCPUs (AMD EPYC).", "Our DFT code, r²SCAN single point with band energies (21 atoms, 504 k-points, bands at 251 k-points, spin-polarised): 4.6 min on 16 vCPUs (AMD EPYC).", "Together these used 24 vCPU-hours."]}}